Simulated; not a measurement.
{"reaction": "TaHF4 → TaHF3 + F", "what": "Loss of F from tetrafluorohydridotantalum as a radical, in the gas", "about": "Each species is calculated as one uncharged molecule in vacuum, in its lowest form found, whatever its form in a real solid, liquid or vapour. Molecules are chosen to fill series, and some have never been made.", "series": ["Loss of F from TaF4Z as a radical, in the gas"], "method": {"program": "Our DFT code, in Gaussian basis sets, with all electrons and scalar relativity (X2C).", "structures": "Shapes, conformers and spins were searched with the learned potential OrbMol-v2. The lowest few of each spin were then relaxed in PBE0-D3(BJ), which also gave the harmonic vibrations. That used x2c-TZVPPall on C and H, and the energies' basis on other atoms.", "energies": "Single points on those structures, each with a search for lower electronic states, in x2c-TZVPPall (quadruple zeta from K on) with added diffuse functions, and with no counterpoise correction. Open shells are unrestricted, and so is a singlet where that lowers it. Each species has the spin that is lowest in ωB97M-V, which is the main method. ωB97M(2) is a double hybrid. Its second-order term can fail badly for a partly filled d shell, above all in the first row.", "CCSD(T)": "On restricted Hartree–Fock orbitals, in x2c-TZVPPall, plus MP2's change on going to x2c-QZVPPall with added diffuse functions. Hf to Hg instead have cc-pwCVTZ-PP and cc-pwCVQZ-PP, with core potentials. The valence is correlated, with any shells just under it, and the rest is frozen. It isn't extrapolated to a complete basis.", "ωB97M-V in PySCF": "A repeat in a second code, PySCF, on the same structures, in def2-TZVPPD, which has core potentials beyond Kr and otherwise no relativity.", "thermal_terms": "An ideal gas at 1 bar, of rigid rotors with PBE0-D3(BJ)'s unscaled harmonic vibrations. The entropy of modes under about 100 cm⁻¹ is damped by Grimme's formula. Only one conformer counts, so entropies and free energies of floppy molecules are rough. All the methods share these terms, and the spin–orbit shift.", "charges_and_bond_orders": "Intrinsic charges and spin populations come from our DFT code's own form of intrinsic atomic orbitals, and bond orders are Wiberg–Mayer indices in similar orbitals.", "spin_orbit_coupling": "Its shift is that of self-consistent two-component PBE0, in a triple-zeta basis with spin–orbit core potentials on heavy atoms. A light degenerate radical has its first-order lowering instead, and a free F, Cl or Br atom has its hydride's shift plus that lowering (an atom's from our DFT code's built-in PBE atom)."}, "check_against_measurements": "On 30 measured transition metals' bond enthalpies (nearly all to F, Cl or methyl, and none of them to Zr or Hf), ωB97M-V is off by a mean of 18 kJ/mol (4.8%), and passes the marks that were set beforehand. Its changes between like molecules are 23% off, and 47 of the 49 clear ones have the right sign. The other methods' mean errors are PBE0-D3(BJ) 3.7%, r²SCAN-D4 6.2%, ωB97M(2) 5.3%, CCSD(T) 3.8% on 25. CCSD(T)'s leaves out 1 case with a free Cu atom or opposed spins, withheld by a rule made after this check showed that such values can be far off.", "check_of_the_search": "Of 139 random reactions that were searched again, with 2.5 times the effort and other random starts, 0 of 263 species and 2 of 32 saddles came out over 4 kJ/mol lower. The largest fall in a barrier was 41 kJ/mol (13%). The reaction enthalpies moved by a mean of 0.1 kJ/mol (0.04%). That leaves out 1 whose repeat hadn't ended.", "products_less_reactants": {"enthalpy_at_298_K_kJ_per_mol": {"ωB97M-V": 578.8, "PBE0-D3(BJ)": 572.3, "r²SCAN-D4": 593.1, "ωB97M(2)": 584.2, "CCSD(T)": 590.9, "ωB97M-V in PySCF": 580.3}, "agreement": "The 6 values agree on its sign. They span 21 kJ/mol, or 4% of ωB97M-V's.", "its_parts_kJ_per_mol": {"ωB97M-V electronic energy": 587.8, "spin–orbit shift": -3.2, "PBE0-D3(BJ) zero-point energy": -9.9, "heating to 298 K": 4.1}, "PBE0-D3(BJ)_entropy_at_298_K_J_per_mol_K": 152, "ωB97M-V_Gibbs_energy_at_1_bar_kJ_per_mol": {"298 K": 534, "500 K": 502, "700 K": 471}, "D3(BJ)_dispersion's_part_of_PBE0's_value_kJ_per_mol": 2.1}, "the_broken_bond_in_PBE0-D3(BJ)": {"ligand": "F", "distances_Å": {"Ta–F": 1.866}, "bond_order": 0.83, "relaxed_force_constant_N_per_m": 464, "ligand's_intrinsic_charge_e": -0.46, "ligand's_Bader_charge_e": -0.67, "electronic_energy_to_part_the_unrelaxed_fragments_kJ_per_mol": 641, "their_relaxation_afterwards_kJ_per_mol": {"the rest": -60, "the ligand": 0}}, "ceilings_on_the_rate": {"method": "A rough ceiling, as no path was searched: the equilibrium constant, times the rate at which the two products would rejoin if every collision of hard spheres 5 Å across did so, and at most kT/h. A barrier to rejoining, a change of spin or the need to line up makes the real rate lower, perhaps by powers of ten. It's the forward rate alone, in the high-pressure limit, so a small molecule at a reactor's pressure can be far slower, and a surface far faster. The rates aren't checked against measurements, and an error of 10 kJ/mol changes one 8-fold at 300 °C. The methods share their entropies, whose error can be tenfold too, and isn't in the spread.", "200 °C": {"log10_of_the_rate_per_s": {"ωB97M-V": -46.0, "PBE0-D3(BJ)": -45.3, "r²SCAN-D4": -47.6, "ωB97M(2)": -46.6, "CCSD(T)": -47.3}, "spread_across_methods_in_powers_of_ten": 2.3, "in_ωB97M-V": {"set_by": "the products' parting", "ΔH_kJ_per_mol": 580, "log10_of_the_prefactor_of_exp(−ΔH/RT)_per_s": 18.0}}, "300 °C": {"log10_of_the_rate_per_s": {"ωB97M-V": -34.8, "PBE0-D3(BJ)": -34.2, "r²SCAN-D4": -36.1, "ωB97M(2)": -35.3, "CCSD(T)": -35.9}, "spread_across_methods_in_powers_of_ten": 1.9, "in_ωB97M-V": {"set_by": "the products' parting", "ΔH_kJ_per_mol": 580, "log10_of_the_prefactor_of_exp(−ΔH/RT)_per_s": 18.0}}, "400 °C": {"log10_of_the_rate_per_s": {"ωB97M-V": -27.0, "PBE0-D3(BJ)": -26.5, "r²SCAN-D4": -28.1, "ωB97M(2)": -27.4, "CCSD(T)": -28.0}, "spread_across_methods_in_powers_of_ten": 1.6, "in_ωB97M-V": {"set_by": "the products' parting", "ΔH_kJ_per_mol": 580, "log10_of_the_prefactor_of_exp(−ΔH/RT)_per_s": 18.0}}}, "species": [{"species": "TaHF4", "name": "tetrafluorohydridotantalum", "formula": "HF4Ta", "spin": "singlet", "starts_relaxed": {"by the learned potential": 16, "by DFT, until clearly higher": 3}, "in_PBE0-D3(BJ)": {"bonds_to_the_centre": [{"ligand": "H", "count": 1, "distances_Å": {"Ta–H": 1.739}, "bond_order": 0.87, "relaxed_force_constant_N_per_m": 226, "ligand's_intrinsic_charge_e": -0.2}, {"ligand": "F", "count": 2, "distances_Å": {"Ta–F": 1.866}, "bond_order": 0.83, "relaxed_force_constant_N_per_m": 464, "ligand's_intrinsic_charge_e": -0.46}, {"ligand": "F", "count": 2, "distances_Å": {"Ta–F": 1.841}, "bond_order": 0.87, "relaxed_force_constant_N_per_m": 496, "ligand's_intrinsic_charge_e": -0.44}], "angles_degrees": {"F–Ta–F": [93, 126, 166], "F–Ta–H": [83, 117]}, "centre's_charge_e": {"intrinsic": 2.01, "Bader": 3.01}, "dipole_moment_D": 0.17, "highest_filled_level_eV": -10.06, "orbital_gap_eV": 7.68, "zero_point_energy_kJ_per_mol": 43.2, "entropy_at_298_K_J_per_mol_K": 340, "strongest_harmonic_infrared_bands_[cm⁻¹,km/mol]": [[223, 20], [669, 298], [733, 31], [757, 193], [1976, 124]], "atoms_Å": "Ta 0.000 0.000 0.000; H -0.518 0.851 -1.426; F -0.108 1.696 0.771; F -1.320 -0.689 1.082; F 1.815 -0.125 0.281; F -0.030 -1.471 -1.148"}}, {"species": "TaHF3", "name": "trifluorohydridotantalum", "formula": "HF3Ta", "spin": "doublet", "⟨S²⟩_in_ωB97M-V": 0.752, "starts_relaxed": {"by the learned potential": 16, "by DFT, until clearly higher": 5}, "in_PBE0-D3(BJ)": {"bonds_to_the_centre": [{"ligand": "H", "count": 1, "distances_Å": {"Ta–H": 1.748}, "bond_order": 0.88, "relaxed_force_constant_N_per_m": 215, "ligand's_intrinsic_charge_e": -0.24}, {"ligand": "F", "count": 1, "distances_Å": {"Ta–F": 1.865}, "bond_order": 0.85, "relaxed_force_constant_N_per_m": 455, "ligand's_intrinsic_charge_e": -0.48}, {"ligand": "F", "count": 2, "distances_Å": {"Ta–F": 1.854}, "bond_order": 0.88, "relaxed_force_constant_N_per_m": 468, "ligand's_intrinsic_charge_e": -0.46}], "angles_degrees": {"F–Ta–F": [105, 139], "F–Ta–H": [93, 123]}, "centre's_charge_e": {"intrinsic": 1.64, "Bader": 2.46}, "centre's_intrinsic_spin_population": 0.97, "dipole_moment_D": 0.64, "highest_filled_level_eV": -6.06, "orbital_gap_eV": 3.87, "zero_point_energy_kJ_per_mol": 33.3, "entropy_at_298_K_J_per_mol_K": 333, "strongest_harmonic_infrared_bands_[cm⁻¹,km/mol]": [[146, 29], [516, 32], [623, 88], [674, 306], [1934, 143]], "atoms_Å": "Ta 0.000 0.000 0.000; H 0.084 1.263 -1.205; F -0.955 0.172 1.593; F 1.778 0.202 0.484; F -1.044 -1.097 -1.070"}}, {"species": "F", "name": "fluorine atom", "formula": "F", "smiles": "[F]", "spin": "doublet", "⟨S²⟩_in_ωB97M-V": 0.752}], "run_times": ["search over shapes, conformers and spins, with the learned potential OrbMol-v2, 2 runs (5 to 6 atoms): 14 to 23 s each on 4 vCPUs (AMD EPYC).", "PBE0-D3(BJ) relaxations and vibrations, in our DFT code, 3 runs (1 to 6 atoms): 4 to 896 s each on 4 vCPUs (AMD EPYC).", "single points in four functionals, with PBE0's charges and bond orders, in our DFT code, 3 runs (1 to 6 atoms): 3 to 140 s each on 4 vCPUs (AMD EPYC).", "PBE0 single points without and with spin–orbit coupling, in our DFT code, 3 runs (2 to 6 atoms): 3 to 37 s each on 4 vCPUs (AMD EPYC).", "CCSD(T) in a triple-zeta basis, and MP2 in a quadruple-zeta one, in our DFT code, 2 runs (5 to 6 atoms): 41 to 139 s each on 8 vCPUs (AMD EPYC, Intel Xeon).", "CCSD(T) in a triple-zeta basis, and MP2 in a quadruple-zeta one, in our DFT code (1 atoms): 4 s on 4 vCPUs (AMD EPYC).", "PBE0-D3(BJ) single points of the two unrelaxed fragments, in our DFT code (5 atoms): 16 s on 4 vCPUs (AMD EPYC)."]}